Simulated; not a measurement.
{"formula": "RbBa4Sb3O", "space_group": "I4/mcm", "property": "large polarons", "method": {"name": "r²SCAN+rVV10, by Fröhlich's model and Feynman's solution of it, from the band masses, the Born charges and the vibrations at Γ, with the response to a field in r²SCAN", "program": "dft", "known_error": "In our tests on six simple semiconductors and halides, the electrons' coupling lay within 20% of the value that follows from measurements in five (listed by Devreese, arXiv:cond-mat/0004497) and was half of it in CuCl (whose measured phonon we took from memory), and holes, edges of d or f bands and compounds of Pb, Bi or Po weren't tested."}, "notes": ["Spin–orbit coupling is left out. Where an edge is made of the levels of Sb, other than s levels, it can change that carrier's mass severalfold, and the other values change with the mass.", "Masses are in electron masses, at the polar phonons' energy from each band edge, and α is the Fröhlich coupling. The model leaves out short-range forces, which can trap a carrier whatever its α.", "Here k is in the reciprocal vectors of the cell that is given.", "The remaining notes are on the crystal's structure and ground state.", "Without spin–orbit coupling, a narrow gap in r²SCAN+rVV10 of a compound of Sb, Te, Hg or Tl can be too wide as well as too narrow."], "caution": "Some of these results are doubtful; see the notes after them.", "structure": {"cell": {"a": 8.954, "c": 16.461}, "sites": [["Rb", "4c", 0, 0, 0], ["Ba", "16l", 0.1577, 0.6577, 0.1549], ["Sb", "4a", 0, 0, 0.25], ["Sb", "8h", 0.3863, 0.8863, 0], ["O", "4b", 0, 0.5, 0.25]], "relaxed_in": "r²SCAN+rVV10", "starting_structure": "a calculated one from the Materials Project"}, "values": {"electron_frohlich_coupling": null, "electron_polaron_binding_meV": null, "electron_polaron_mass_m_e": null, "hole_frohlich_coupling": 1.97, "hole_polaron_binding_meV": 39, "hole_polaron_mass_m_e": 1.3, "mean_longitudinal_polar_phonon_meV": 19}, "ground_state": {"method": "r²SCAN+rVV10", "program": "dft", "energy_above_hull_meV_per_atom": 0, "magnetic_order": "none"}, "notes_on_the_results": {"notes": ["ε∞ is 6.93 and ε₀ is 14.6, and 1/ε∞ − 1/ε₀, as a mean over directions, is 0.0757. The longitudinal polar modes that screen most lie between 9 and 39 meV. One mean stands for them only roughly.", "Electrons, at a point near k = (0.3, 0.3, 0): the conductivity mass is 0.22, and α uses ⟨√m⟩² = 1.2. Summed over the polar modes, α is 2.27, and with a mean phonon of 19 meV the length √(ħ/2mω) is 13.1 Å. The polaron is bound by 44.8 meV, and its mass is 0.43. With the band's anisotropy, the coupling adds to the polaron's mass, to first order, as α = 3.34 would in a round band. By direction and band, the masses run from about 0.31 to 7.1 or more, so one mass stands for them only roughly. The conductivity mass and the polaron's mass are unsure, since they depend on how the band is interpolated and averaged between the calculated directions. None of these numbers for the electrons counts as a value, since their band is so far from a parabola that the conductivity mass may be far too light. By another interpolation of the bands, summed over the whole zone with any other valleys, the conductivity mass is about 0.83 instead.", "Holes, at the zone-boundary point k = (0.5, 0.5, 0): the conductivity mass is 0.80, and α uses ⟨√m⟩² = 0.86. Summed over the polar modes, α is 1.97, and with a mean phonon of 19 meV the length √(ħ/2mω) is 15.2 Å. The polaron is bound by 38.7 meV, and its mass is 1.3. With the band's anisotropy, the coupling adds to the polaron's mass, to first order, as α = 2.36 would in a round band. By direction and band, the masses run from about 0.45 to 2.2 or more, so one mass stands for them only roughly. The band is no ellipsoid, and by a rough estimate its warping could change the polaron's mass by a tenth to a fifth.", "Each band within 0.12 eV of an edge is calculated out to 0.4 Å⁻¹ from it, and interpolated smoothly between the calculated directions. The conductivity mass is from the carriers' mean squared speed in those bands, by Boltzmann's weights. Their kT is set to two fifths of the phonons' energy, so that a parabolic band's current would be carried at that energy.", "For the coupling and the range of masses, a band is taken as a parabola in each direction, which understates α and the polaron's mass where it flattens further out. Where it doesn't reach the phonons' energy, the parabola is fitted where it comes nearest to that, and is rough. In the coupling, a split-off band counts by its Boltzmann factor at 300 K, or is left out if it's over 0.04 eV away and flat in some direction. A polaron's mass is the conductivity mass times the factor that Feynman's whole solution gives for the ellipsoid that best fits its band.", "With so narrow a calculated gap, ε∞ and a light band's mass can be far off, and the polarons' values with them."]}, "run_times": {"this_property": ["r²SCAN+rVV10 finite-difference Γ-point phonons with their ground state (18 atoms, 32 k-points): 2.2 min on 16 vCPUs (Intel Xeon).", "r²SCAN DFPT permittivity and Born charges with their ground state (18 atoms, 32 k-points, further k-points of its own for the field's response): 28 s on 16 vCPUs (AMD EPYC).", "r²SCAN+rVV10 single point with band energies, 2 runs (18 atoms, 16 k-points): 10 s (bands at 42 k-points) and 38 s (bands at 91 k-points) on 16 vCPUs.", "r²SCAN+rVV10 single point with band energies (18 atoms, 16 k-points, bands at 338 k-points): 61 s on 16 vCPUs (Intel Xeon).", "Together these used 73 vCPU-minutes."]}}